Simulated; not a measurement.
{"material": "amorphous Ge₄₀Si₁₃Se₄₇", "family": "selector and phase-change alloys", "design": {"base": "Se", "second": "Si", "second_percent": 13, "third": "Ge", "third_percent": 40, "fourth": null, "fourth_percent": 0}, "nominal_atomic_percent": {"Ge": 40.0, "Se": 47.0, "Si": 13.0}, "method": "One cell of this glass, which learned potentials quenched from the melt and DFT then relaxed. One cell's values scatter about the glass's. The melts were cooled under a load, which was chosen to bring six trial glasses near their measured densities. So fast a quench leaves more disorder than a real glass has, and the composition may really crystallise or unmix. VASP then calculated the cells in r²SCAN+rVV10 at one k-point, without spin. A cell counts as relaxed if no force is over 0.15 eV/Å. A learned potential proposes how the ions follow a strain or a field, and directions in which it slides are pinned. That can leave one cell's modulus a fifth too high. The moduli are Voigt's averages, an upper bound. Neighbours are counted within 0.4 Å of the sum of their covalent radii but not across four-membered rings, and their means are over the atoms. The mean bond length averages each kind of bond's median. The formation energy is from the elements' crystals and molecules, whose runs had their own cutoff and k-meshes, with no correction. The electrons' responses are plain r²SCAN's. The spectrum is of independent electrons on a finer mesh, with the empty bands raised by HSE06's shift. Tauc's line is fitted where α is 100,000 to 400,000 per cm. The index is at 1550 nm, from that spectrum alone. The index leaves out the defects' absorption, below the Tauc gap or under 0.25 eV in r²SCAN. A nearly gapless cell's index can be a fifth from the others'.", "check_against_measurements": {"summary": "Against measurements on chalcogenide films and glasses, this method's mean error, and its root-mean-square error in a change, were: density 3% low and 4% (32 cases, and 1 with no value); Young's modulus 14% low and 20% (32 cases); index 7% high and 11% (18 cases); dielectric constant κ 4% high and 24% (8 cases, and 2 with no value); Tauc gap 22% low and 29% (27 cases). Over amorphous materials of all sorts, they were 1% high and 2% for 50 bond lengths, and 1% high and 13% for 53 coordination numbers. Between like materials the Tauc gap did no better than predicting no change. There were too few cases to judge dielectric constant κ. No formation energy or thermal conductivity was compared.", "properties": {"density": {"bar": "met", "least_change_taken_as_resolved": "10%"}, "Young's modulus": {"bar": "missed, with an error in a change of 20%, against a bar of 13% and 44% for predicting no change", "least_change_taken_as_resolved": "22%"}, "refractive index": {"bar": "missed, with an error in a change of 11%, against a bar of 3.5% and 22% for predicting no change", "least_change_taken_as_resolved": "13%"}, "mean bond length": {"bar": "missed, with an error in a change of 2.7% among films, against a bar of 2% and 22% for predicting no change", "least_change_taken_as_resolved": "4%"}, "mean coordination number": {"bar": "missed, with an error in a change of 13% (15% among films), against a bar of 10% and 69% for predicting no change", "least_change_taken_as_resolved": "17%"}}, "failed": {"Tauc gap, between like materials": "an error in a change of 29%, against a bar of 9% and 24% for predicting no change"}}, "atoms_in_the_cell": {"Ge": 40, "Se": 47, "Si": 13}, "density_g_per_cm3": 4.483, "youngs_modulus_gpa": 37.002, "mean_coordination": 3.02, "mean_bond_length_angstrom": 2.432, "formation_energy_ev_per_atom": -0.14, "bulk_modulus_gpa": 28.256, "shear_modulus_gpa": 14.434, "failures": [], "structure_from_the_learned_potential": {"cubic_cell_side_angstrom": 13.812, "positions_angstrom": {"Ge": [[5.28, 4.923, 5.361], [13.401, 13.267, 10.682], [10.091, 13.223, 8.18], [8.949, 11.033, 13.685], [4.916, 8.84, 6.807], [12.861, 1.446, 12.096], [9.576, 3.584, 13.567], [12.269, 11.124, 11.563], [12.564, 13.642, 8.387], [9.268, 4.892, 6.688], [10.653, 10.346, 1.553], [0.971, 1.671, 6.003], [4.037, 4.883, 13.692], [5.083, 6.25, 7.442], [4.843, 2.439, 12.002], [4.735, 10.83, 3.362], [2.383, 12.794, 13.193], [2.021, 12.994, 10.664], [6.256, 8.529, 11.512], [10.787, 0.629, 5.003], [5.169, 2.547, 5.916], [10.762, 3.264, 5.254], [10.289, 0.713, 11.975], [12.896, 4.037, 12.63], [8.732, 12.96, 6.057], [7.291, 11.16, 2.916], [7.822, 7.509, 9.73], [3.342, 0.541, 8.935], [9.537, 11.275, 9.532], [7.26, 5.534, 8.431], [9.959, 7.578, 11.091], [5.479, 1.245, 3.854], [3.068, 2.424, 7.286], [1.08, 13.092, 5.022], [12.584, 9.94, 13.764], [11.193, 9.502, 9.981], [2.205, 10.649, 4.059], [7.415, 13.454, 3.945], [10.01, 12.104, 11.786], [2.703, 1.888, 1.199]], "Se": [[13.166, 2.064, 7.753], [7.034, 3.937, 10.216], [9.945, 10.908, 5.496], [9.513, 1.401, 9.517], [5.641, 0.533, 10.055], [12.79, 8.686, 8.337], [12.566, 5.921, 2.943], [7.087, 12.194, 0.659], [10.892, 5.327, 8.614], [3.366, 0.319, 3.195], [6.658, 12.128, 7.107], [12.595, 13.173, 3.593], [13.566, 11.929, 6.936], [7.37, 5.508, 4.288], [5.379, 8.474, 4.25], [2.142, 9.422, 6.297], [12.837, 9.415, 4.287], [2.087, 10.726, 9.768], [2.998, 4.826, 8.11], [7.364, 2.12, 6.905], [2.455, 2.609, 11.183], [3.402, 12.841, 6.912], [0.554, 0.572, 0.183], [8.07, 5.223, 0.581], [0.422, 3.006, 4.054], [4.197, 5.973, 11.394], [5.158, 6.852, 1.025], [8.398, 1.568, 13.144], [8.474, 8.788, 12.84], [7.69, 8.738, 7.62], [5.807, 10.646, 10.348], [10.639, 4.359, 11.643], [9.816, 8.214, 2.276], [0.512, 5.765, 10.796], [12.642, 7.509, 13.542], [1.941, 8.105, 2.75], [4.267, 10.495, 0.983], [3.351, 5.187, 3.98], [5.945, 2.733, 2.017], [11.274, 3.079, 1.347], [4.318, 0.577, 13.578], [9.365, 0.689, 2.862], [1.663, 5.266, 0.521], [0.558, 10.944, 1.194], [10.291, 7.239, 5.779], [0.01, 5.888, 6.39], [2.288, 8.629, 12.611]], "Si": [[11.408, 11.162, 3.751], [7.71, 4.069, 2.528], [9.745, 3.015, 3.069], [7.371, 10.724, 8.736], [4.022, 7.084, 2.938], [1.915, 11.262, 7.621], [2.269, 9.468, 0.917], [11.425, 7.693, 3.767], [0.915, 6.834, 12.89], [2.61, 4.74, 10.456], [12.757, 4.588, 4.812], [11.977, 6.821, 7.36], [7.219, 1.969, 9.167]]}}, "structure_relaxed_by_dft": {"cubic_cell_side_angstrom": 13.726, "positions_angstrom": {"Ge": [[5.182, 4.897, 5.362], [13.379, 13.106, 10.665], [10.096, 13.138, 8.16], [8.822, 11.01, 13.609], [4.799, 8.863, 6.832], [12.834, 1.371, 12.089], [9.562, 3.535, 13.511], [12.131, 10.998, 11.418], [12.532, 13.535, 8.394], [9.036, 4.959, 6.671], [10.549, 10.316, 1.528], [0.978, 1.655, 5.988], [4.027, 4.885, 13.695], [4.935, 6.243, 7.434], [4.856, 2.453, 11.904], [4.615, 10.825, 3.397], [2.465, 12.667, 13.215], [2.101, 12.778, 10.662], [6.138, 8.591, 11.52], [10.859, 0.675, 4.737], [5.088, 2.517, 5.875], [10.616, 3.139, 5.385], [10.203, 0.754, 11.858], [12.913, 3.943, 12.605], [8.998, 13.066, 5.943], [7.174, 11.124, 2.931], [7.678, 7.549, 9.74], [3.373, 0.489, 8.935], [9.411, 11.187, 9.452], [7.127, 5.591, 8.415], [9.963, 7.293, 10.761], [5.437, 1.196, 3.824], [3.054, 2.362, 7.272], [1.18, 13.012, 5.006], [12.457, 9.89, 13.635], [11.06, 9.366, 9.813], [2.073, 10.524, 4.014], [7.408, 13.362, 4.024], [9.893, 12.052, 11.685], [2.703, 1.92, 1.139]], "Se": [[13.089, 2.049, 7.721], [7.062, 3.959, 10.2], [9.903, 10.868, 5.406], [9.526, 1.469, 9.394], [5.679, 0.539, 10.012], [12.735, 8.72, 8.189], [12.381, 5.795, 2.902], [7.035, 12.258, 0.727], [10.691, 5.554, 8.681], [3.308, 0.283, 3.133], [6.761, 12.185, 6.963], [12.628, 13.017, 3.469], [13.465, 11.869, 6.849], [7.281, 5.502, 4.292], [5.364, 8.462, 4.29], [2.085, 9.287, 6.242], [12.804, 9.307, 4.115], [2.006, 10.526, 9.706], [2.876, 4.744, 8.105], [7.325, 2.223, 6.835], [2.401, 2.552, 11.208], [3.431, 12.688, 6.931], [0.599, 0.517, 0.284], [8.08, 5.203, 0.624], [0.544, 3.038, 4.055], [4.223, 5.874, 11.329], [5.184, 6.889, 1.042], [8.292, 1.589, 13.029], [8.415, 8.84, 12.701], [7.599, 8.719, 7.553], [5.636, 10.614, 10.207], [10.69, 4.182, 11.556], [9.706, 8.16, 2.193], [0.462, 5.681, 10.774], [12.503, 7.463, 13.483], [1.943, 8.053, 2.727], [4.3, 10.408, 0.979], [3.327, 5.14, 3.882], [5.918, 2.714, 1.997], [11.259, 2.929, 1.352], [4.37, 0.574, 13.495], [9.273, 0.627, 2.709], [1.622, 5.27, 0.591], [0.591, 10.874, 1.092], [10.179, 7.311, 5.692], [13.622, 5.765, 6.37], [2.33, 8.493, 12.503]], "Si": [[11.389, 11.064, 3.696], [7.69, 4.019, 2.558], [9.73, 2.917, 3.11], [7.229, 10.726, 8.607], [4.053, 7.082, 2.963], [1.864, 11.142, 7.568], [2.292, 9.381, 0.876], [11.303, 7.621, 3.697], [0.865, 6.797, 12.841], [2.582, 4.666, 10.455], [12.589, 4.447, 4.773], [11.84, 6.869, 7.263], [7.219, 2.015, 9.092]]}}, "run_times": ["melt and quench on a learned NEP in LAMMPS, and an anneal on PET-MAD-S 1.6, 6 runs (100 atoms): 1,216 to 1,258 s each on 4 vCPUs (AMD EPYC).", "r²SCAN+rVV10 relaxation in VASP, 6 runs (100 atoms): 471 to 1,931 s each on 16 vCPUs (AMD EPYC).", "r²SCAN response to a field in VASP, 4 runs (100 atoms): 1,282 to 2,447 s each on 16 vCPUs (AMD EPYC, Intel Xeon).", "r²SCAN+rVV10 force constants in VASP, 4 runs (100 atoms): 365 to 734 s each on 16 vCPUs (AMD EPYC, Intel Xeon).", "r²SCAN+rVV10 elastic constants in VASP, 6 runs (100 atoms): 703 to 1,319 s each on 16 vCPUs (AMD EPYC, Intel Xeon).", "HSE06 levels in VASP, 4 runs (100 atoms): 161 to 201 s each on 16 vCPUs (AMD EPYC).", "r²SCAN optical spectrum in VASP, 4 runs (100 atoms): 508 to 780 s each on 16 vCPUs (AMD EPYC)."]}